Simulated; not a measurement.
{"formula": "Pt3Sn4", "space_group": "C2/m", "property": "electric field gradients and quadrupole couplings", "method": {"name": "r²SCAN", "program": "our DFT code", "known_error": "These runs use's own PAW data, which differ from the ground state's."}, "notes": ["The gradients are for atoms at rest. Vzz is the tensor's principal value of largest size. A site's number counts its element's sites in the structure's order.", "Spin–orbit coupling is left out, which can move the gradients at and beside Pt and Sn. In our tests it moved some heavy elements' by next to nothing, and Bi's in Bi₂Se₃ by over half."], "caution": "Some of these results are doubtful; see the notes after them.", "structure": {"cell": {"a": 12.731, "b": 4.206, "c": 5.666, "beta": 105.18}, "sites": [["Pt", "2a", 0, 0, 0], ["Pt", "4i", 0.2293, 0, 0.3191], ["Sn", "4i", 0.1716, 0, 0.82], ["Sn", "4i", 0.4297, 0, 0.6759]], "relaxed_in": "r²SCAN", "starting_structure": "a calculated one from the Alexandria database"}, "values": {"sites": {"Pt1": {"Vzz_1e21_V_per_m2": -9.01, "asymmetry": 0.79, "Vzz_axis": "along a"}, "Pt2": {"Vzz_1e21_V_per_m2": 4.84, "asymmetry": 0.87, "Vzz_axis": "at 57° to its shortest bond (to Sn)"}, "Sn1": {"Vzz_1e21_V_per_m2": 15.0, "asymmetry": 0.79}, "Sn2": {"Vzz_1e21_V_per_m2": -2.64, "asymmetry": 0.77}}}, "ground_state": {"method": "r²SCAN", "program": "our DFT code", "energy_above_hull_meV_per_atom": 69, "magnetic_order": "none"}, "repeats": [{"of": "a calculation of field gradients", "report": ["Electric field gradients at Pt, by VASP in r²SCAN, for the crystal at rest. Vzz is the tensor's principal value of largest size, in 10²¹ V/m², and η its asymmetry. Every atom is held where it was in our DFT code's calculation of the field gradients.", "Pt1: Vzz = −11.9 at 14° to its shortest bond (to Sn) and η = 0.95.", "Pt2: Vzz = ±5.39 and η = 1.00. A coarser mesh of k-points changes it by 6%.", "Of these sites Pt1 counts, since its gradient is the largest.", "Vzz at other sites: Sn1 +13.3, Sn2 −2.26.", "Spin–orbit coupling is left out, which can move the gradients at and beside Pt and Sn.", "The number of sites follows from the structure, which the repeat holds, so it isn't checked.", "In our repeats of about 150 crystals, VASP's gradients of over 10²¹ V/m² at Os to Hg differed in size from those of our DFT code by a median 19%, and were the larger four times in five."]}], "notes_on_the_results": {"notes": ["At Pt2, a coarser mesh of k-points changes the gradient by 7%.", "By Löwdin's projections in our DFT code, Pt1's d orbitals hold 9.06 electrons, and dxy + dx²−y² − (dxz + dyz)/2 − dz² is +0.02, with z along the axis of Vzz; Pt2's d orbitals hold 9.07 electrons, and dxy + dx²−y² − (dxz + dyz)/2 − dz² is +0.01, with z along the axis of Vzz. These counts move charge from anions to cations, so they compare only between sites with like neighbours, and to about 0.03 electron. A positive imbalance makes Vzz more positive, but uneven p orbitals, which aren't counted, often outweigh it.", "The gradient at Pt1 and Pt2 is what is left of large parts that cancel.", "At Sn1 and Sn2, a coarser mesh of k-points may change the gradient by up to a quarter, or by 0.04 × 10²¹ V/m² where it is small.", "We haven't compared a gradient at Pt1 and Pt2 with measurement, so the known error doesn't cover it.", "Where the asymmetry is near 1, Vzz's sign and axis say little.", "The remaining notes are on the crystal's structure and ground state.", "Another structure of this formula, one from Alexandria in space group R-3m, lies 54 meV per atom below the crystal."]}, "run_times": {"this_property": ["Our DFT code, r²SCAN single point with electric field gradients (7 atoms, 3,087 k-points): 32 s on 16 vCPUs (Intel Xeon).", "Our DFT code, r²SCAN single point with electric field gradients on a coarser k-mesh as a check (7 atoms, 1,375 k-points): 71 s on 4 vCPUs (Intel Xeon).", "Our DFT code, r²SCAN single point (7 atoms, 675 k-points): 9 s on 16 vCPUs (AMD EPYC).", "Together these used 16 vCPU-minutes."]}}